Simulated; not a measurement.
{"formula": "Ni3(PO4)2·8H2O", "space_group": "C2/m", "property": "altermagnetism and spin splitting", "method": {"name": "r²SCAN+U+rVV10 (U = 2.4 eV on Ni)", "program": "dft", "known_error": "Its classing of a given order agreed with a second analysis for all 137 antiferromagnets in our tests, so it is as sure as the calculated order and structure."}, "notes": ["The remaining notes are on the crystal's structure and ground state.", "In our tests on oxides of divalent Mn or Ni, the gap in r²SCAN with a U was mostly too narrow, by up to 1.8 eV.", "r²SCAN+U+rVV10 can choose the wrong magnetic order, or give one to a crystal that really has none."], "structure": {"cell": {"a": 9.88, "b": 12.878, "c": 4.61, "beta": 104.67}, "sites": [["Ni", "2a", 0, 0, 0], ["Ni", "4g", 0, 0.3871, 0], ["H", "8j", 0.0365, 0.2162, 0.2765], ["H", "8j", 0.1248, 0.0824, 0.6389], ["H", "8j", 0.1287, 0.3018, 0.4839], ["H", "8j", 0.1887, 0.1298, 0.9592], ["P", "4i", 0.3141, 0, 0.3841], ["O", "4i", 0.1557, 0, 0.3818], ["O", "4i", 0.3967, 0, 0.7154], ["O", "8j", 0.0985, 0.1166, 0.8102], ["O", "8j", 0.1031, 0.2727, 0.2798], ["O", "8j", 0.1572, 0.3995, 0.7724]], "relaxed_in": "r²SCAN+U+rVV10 (U = 2.4 eV on Ni)", "starting_structure": "a measured one from the Crystallography Open Database"}, "values": {"is_altermagnet": false, "largest_spin_moment_within_a_sphere_μB": 1.73}, "ground_state": {"method": "r²SCAN+U+rVV10", "program": "dft", "energy_above_hull_meV_per_atom": 0, "magnetic_order": "antiferromagnetic"}, "notes_on_the_results": {"notes": ["In the calculated order, spins are parallel out to 2.91 Å, and opposed in all of the Ni1–Ni1 pairs at 4.61 Å and in all of the Ni2–Ni2 pairs at 4.61 Å. An element's sites are numbered as they come in the structure. The real crystal's pattern can be another.", "It isn't an altermagnet, since a translation takes one spin's atoms to the other's, which makes the two spins' bands the same at every k-point. None of the orders that were searched is one."]}}